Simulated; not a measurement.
{"formula": "Li6TeO6", "space_group": "R-3", "property": "infrared spectrum", "method": {"name": "r²SCAN, from the harmonic vibrations at Γ and the Born charges", "program": "dft", "known_error": "In our tests of r²SCAN on 200 measured infrared and Raman lines of 41 crystals, half of the frequencies were within 1.6% and nine in ten within 7%, soft ones worst, but no intensity was compared with a measurement."}, "notes": ["By symmetry, the optical modes are 6Ag + 6Eg, seen in Raman spectra alone; and 6Au + 6Eu, seen in infrared spectra alone.", "Only a few kinds of bond are examined in naming a mode's motion, so it may also stretch others.", "The lines are at their harmonic, transverse frequencies. Stability away from Γ wasn't calculated. Intensities are areas, averaged over directions and for a mole of the formula as it's written. A relative one has the largest as 100, and is null where symmetry forbids the line. Brackets give the direction of the field that is absorbed. Only the main shares of the kinetic energy are given.", "The values leave out spin–orbit coupling.", "The remaining notes are on the crystal's structure and ground state.", "The gap in r²SCAN is typically 20 to 30% too narrow, by our tests."], "caution": "The crystal's structure or ground state is in some doubt; see the notes after the results.", "values": {"infrared_active_lines": 12, "strongest_line_cm-1": 479, "its_intensity_km_per_mol": 1751, "total_intensity_km_per_mol": 7043, "highest_polar_longitudinal_frequency_cm-1": 768, "lines": [{"frequency_cm-1": 122, "symmetry": "Ag", "relative_intensity": null, "raman_active": true, "kinetic_energy": "O 53%, Li 47%"}, {"frequency_cm-1": 200, "symmetry": "Eu (⊥ c)", "relative_intensity": 55, "raman_active": false, "kinetic_energy": "Li 86%"}, {"frequency_cm-1": 223, "symmetry": "Eg", "relative_intensity": null, "raman_active": true, "kinetic_energy": "O 84%, Li 16%", "motion": "turns TeO₆ groups"}, {"frequency_cm-1": 257, "symmetry": "Au (∥ c)", "relative_intensity": 36, "raman_active": false, "kinetic_energy": "Li 50%, O 44%"}, {"frequency_cm-1": 308, "symmetry": "Eg", "relative_intensity": null, "raman_active": true, "kinetic_energy": "Li 84%, O 16%"}, {"frequency_cm-1": 309, "symmetry": "Au (∥ c)", "relative_intensity": 12, "raman_active": false, "kinetic_energy": "Li 66%, Te 25%"}, {"frequency_cm-1": 337, "symmetry": "Ag", "relative_intensity": null, "raman_active": true, "kinetic_energy": "Li 56%, O 44%"}, {"frequency_cm-1": 348, "symmetry": "Eu (⊥ c)", "relative_intensity": 27, "raman_active": false, "kinetic_energy": "O 64%, Te 20%, Li 16%", "motion": "bends TeO₆ groups"}, {"frequency_cm-1": 361, "symmetry": "Au (∥ c)", "relative_intensity": 0, "raman_active": false, "kinetic_energy": "Li 51%, O 48%"}, {"frequency_cm-1": 363, "symmetry": "Eu (⊥ c)", "relative_intensity": 12, "raman_active": false, "kinetic_energy": "O 57%, Li 31%", "motion": "bends TeO₆ groups"}, {"frequency_cm-1": 371, "symmetry": "Ag", "relative_intensity": null, "raman_active": true, "kinetic_energy": "Li 88%"}, {"frequency_cm-1": 430, "symmetry": "Ag", "relative_intensity": null, "raman_active": true, "kinetic_energy": "O 77%, Li 23%", "motion": "bends TeO₆ groups"}, {"frequency_cm-1": 448, "symmetry": "Eg", "relative_intensity": null, "raman_active": true, "kinetic_energy": "Li 87%"}, {"frequency_cm-1": 474, "symmetry": "Eg", "relative_intensity": null, "raman_active": true, "kinetic_energy": "O 71%, Li 29%", "motion": "bends TeO₆ groups"}, {"frequency_cm-1": 478, "symmetry": "Au (∥ c)", "relative_intensity": 38, "raman_active": false, "kinetic_energy": "Li 62%, O 38%"}, {"frequency_cm-1": 479, "symmetry": "Eu (⊥ c)", "relative_intensity": 100, "raman_active": false, "kinetic_energy": "Li 65%, O 34%"}, {"frequency_cm-1": 513, "symmetry": "Au (∥ c)", "relative_intensity": 7, "raman_active": false, "kinetic_energy": "Li 54%, O 37%"}, {"frequency_cm-1": 531, "symmetry": "Ag", "relative_intensity": null, "raman_active": true, "kinetic_energy": "Li 86%"}, {"frequency_cm-1": 538, "symmetry": "Eg", "relative_intensity": null, "raman_active": true, "kinetic_energy": "Li 71%, O 29%"}, {"frequency_cm-1": 557, "symmetry": "Eu (⊥ c)", "relative_intensity": 27, "raman_active": false, "kinetic_energy": "Li 80%, O 17%"}, {"frequency_cm-1": 619, "symmetry": "Au (∥ c)", "relative_intensity": 38, "raman_active": false, "kinetic_energy": "O 87%", "motion": "stretches Te–O antisymmetrically"}, {"frequency_cm-1": 633, "symmetry": "Eu (⊥ c)", "relative_intensity": 50, "raman_active": false, "kinetic_energy": "O 81%", "motion": "stretches Te–O antisymmetrically"}, {"frequency_cm-1": 634, "symmetry": "Eg", "relative_intensity": null, "raman_active": true, "kinetic_energy": "O 87%", "motion": "stretches Te–O antisymmetrically"}, {"frequency_cm-1": 702, "symmetry": "Ag", "relative_intensity": null, "raman_active": true, "kinetic_energy": "O 100%", "motion": "stretches Te–O symmetrically"}]}, "structure": {"cell": {"a": 7.889, "c": 6.96}, "sites": [["Li", "18f", 0.0272, 0.2685, 0.6731], ["Te", "3a", 0, 0, 0], ["O", "18f", 0.0642, 0.225, 0.1592]], "relaxed_in": "r²SCAN", "starting_structure": "a measured one from the Crystallography Open Database"}, "ground_state": {"method": "r²SCAN", "program": "dft", "energy_above_hull_meV_per_atom": 0, "magnetic_order": "none"}, "notes_on_the_results": {"notes": ["The Born charges, as means over directions and each element's atoms, are 1.03 for Li, 4.50 for Te and −1.78 for O. A line's dipole needn't follow from the mean Born charges, since their principal values run from 0.70 to 1.30 for Li and from −2.40 to −1.37 for O.", "The remaining notes are on the crystal's structure and ground state.", "Learned potentials relaxed some other structures of this formula and put them higher, and DFT didn't calculate them, so one may still be lower."]}, "run_times": {"this_property": ["r²SCAN DFPT Γ-point phonons, permittivity and Born charges with their ground state (13 atoms, 100 k-points, further k-points of its own for the field's response): 14 s on 16 vCPUs (AMD EPYC)."]}}